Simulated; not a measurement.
{"formula": "Zr6Ga2C", "space_group": "P2_1/c", "property": "magnetic ground state among collinear orders", "method": {"name": "r²SCAN", "program": "dft", "known_error": "On metals with no moment on V to Ni or in an f shell in our tests, it told rightly whether a magnet has a net moment or is an antiferromagnet in 4 of 7, gave moments to 7 of 18 that have no magnetic order, and made weak magnets' moments several times too large. Its competing phases and elements may have used any of our builds. Put on one zero, their energies agreed within 0.13 meV per atom in nine of ten, but about one magnetic run in fifty ended in another state."}, "notes": ["The moments are spins alone, and a site's is that within a sphere whose radius is about 0.4 of its atom's shortest bond.", "A label such as Zr2 counts that element's sites, in the structure's order."], "caution": "Some of these results are doubtful; see the notes after them.", "values": {"magnetic_order": "ferromagnetic", "kind_of_order_is_decided_in_this_method": false, "net_moment_μB_per_formula_unit": 1.12, "magnetisation_T": 0.073, "site_moments_μB": {"Zr2": 0.08, "Zr3": 0.08}, "spin_polarisation_at_fermi_level_percent": -16, "list_of_orders": [{"order": "parallel spins", "energy_meV_per_magnetic_atom": 0}, {"order": "no moments", "energy_meV_per_magnetic_atom": 2.9}]}, "structure": {"cell": {"a": 5.792, "b": 7.072, "c": 10.359, "beta": 122.75}, "sites": [["Zr", "4e", 0.137, 0.0279, 0.2546], ["Zr", "4e", 0.1929, 0.7015, 0.0491], ["Zr", "4e", 0.3812, 0.1664, 0.0461], ["Ga", "4e", 0.3157, 0.1113, 0.7442], ["C", "2a", 0, 0, 0]], "relaxed_in": "r²SCAN", "starting_structure": "a calculated one from the Alexandria database"}, "ground_state": {"method": "r²SCAN", "program": "dft", "energy_above_hull_meV_per_atom": 98}, "notes_on_the_results": {"notes": ["By their coarse meshes of k-points, the list's energies can be several meV off.", "The polarisation is averaged over about 0.1 eV, and is negative since it favours the minority spin.", "The magnetic order is undecided, since the lowest states are too close to rank with confidence. One of them has no moments, and the values are for another. DFT often gives a metal weak moments that the real one lacks, so this one's may not be real.", "No state is clearly lower than this one, of those found from eight collinear starts. The list's distances and energies, per magnetic atom, are from rougher runs with fewer k-points, on the structure relaxed from parallel spins. With the two compared states relaxed and with the full k-points, the best other state lies 1.6 meV per magnetic atom higher. Most of the moment lies outside the spheres of the atoms that count as magnetic, so these energies aren't couplings between those atoms' spins. One rougher run, whose opposed spins are slight within the atomic spheres, ended 2.3 meV per magnetic atom above parallel spins, and isn't counted among the other states. The atoms that count as magnetic here are 2/3 of the Zr."]}}